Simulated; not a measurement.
{"formula": "Hf3FeRh2", "space_group": "P4/mmm", "property": "magnetic moments under pressure", "method": {"name": "r²SCAN, from cells of slightly less and more volume with the shape and atoms relaxed, at 0 K", "program": "dft", "known_error": "In our tests of r²SCAN on three strongly magnetic metals, the net moment's fall with pressure was within 12% of the measured one in two of them, but three times too small in YFe₂, and in 29 crystals whose d ln m/d ln V was 1 or more, another meta-GGA found no magnetic order in half, and typically differed by a factor of two in the rest."}, "notes": ["The values leave out spin–orbit coupling.", "The remaining notes are on the crystal's structure and ground state.", "r²SCAN puts the magnetic metals Cr, Fe and Co too low in energy beside many of their compounds, so one that has been made can seem unstable, most of all where that element is among its competing phases.", "r²SCAN can give a metal moments that are too large, or that the real one lacks, and can choose the wrong order."], "structure": {"cell": {"a": 3.227, "c": 9.659}, "sites": [["Hf", "1a", 0, 0, 0], ["Hf", "2g", 0, 0, 0.3414], ["Fe", "1d", 0.5, 0.5, 0.5], ["Rh", "2h", 0.5, 0.5, 0.1641]], "relaxed_in": "r²SCAN", "starting_structure": "a calculated one from the Alexandria database"}, "values": {"log_moment_slope_with_log_volume": 2.37, "hydrostatic_bulk_modulus_GPa": 172}, "ground_state": {"method": "r²SCAN", "program": "dft", "energy_above_hull_meV_per_atom": 33, "magnetic_order": "ferromagnetic"}, "notes_on_the_results": {"notes": ["With 2% less and more volume (steps of 0.02 in ln V), and the shape and atoms relaxed, in the same magnetic order, the pressure changes by +3.60 and −3.29 GPa, which is a bulk modulus of 172 GPa. Each 1% of volume changes a by 0.34% and c by 0.33%.", "The integral of the spin density's size, which is 0.46 μB per atom, changes by −4.61% when squeezed and by +4.87% when stretched, so d ln m/d ln V is 2.37. The net moment changes by −0.023 and +0.025 μB per formula unit."]}, "run_times": {"this_property": ["r²SCAN relaxation in a fixed cell, 7 runs (6 atoms, 864 k-points, spin-polarised): from 14 s (1 step) to 22 s (3 steps) on 16 vCPUs (AMD EPYC), summing to 2.2 min."]}}